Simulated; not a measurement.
{"formula": "CsICl3", "space_group": "I4/mmm", "property": "effective masses", "method": {"name": "r²SCAN+rVV10 without spin–orbit coupling or phonons, as the bare bands' conductivity masses, averaged over each edge's carriers at 300 K", "program": "The DFT code and BoltzTraP2 26.3.1", "known_error": "In our tests against HSE06 with spin–orbit coupling, r²SCAN's mean masses were 8% off for the electrons of 12 semiconductors and 13% off for the holes of nine, which were mostly too light."}, "notes": ["A carrier's mass is the harmonic mean over directions.", "The distance to the next band is the least at one k-point, among the states within 0.1 eV of the edge.", "Spin–orbit coupling on its heavy atoms can change the masses markedly.", "Values are capped at 50 mₑ. A heavier mass is only rough, and the interpolation's noise can make it far too light.", "Coordinates of k are in the reciprocal axes of the conventional cell.", "The remaining notes are on the crystal's structure and ground state.", "The gap of a halide in r²SCAN+rVV10 is typically 25 to 35% too narrow, by our tests.", "With spin–orbit coupling a gap in r²SCAN+rVV10 is usually too narrow, so it needn't be nearer the real one than the gap without."], "values": {"electron_mass_mₑ": 0.53, "electron_masses_by_direction_mₑ": {"in the ab plane": 0.35, "along c": 50}, "electron_density_of_states_mass_mₑ": 11, "effective_density_of_conduction_states_at_300_K_per_cm3": 8.7e+20, "conduction_bottom_at": "zone-boundary point k = (0.5, 0, 0.5)", "distance_to_the_next_conduction_band_eV": 0.0, "hole_mass_mₑ": 0.47, "hole_masses_by_direction_mₑ": {"in the ab plane": 0.31, "along c": "over 50"}, "hole_density_of_states_mass_mₑ": 2.6, "effective_density_of_valence_states_at_300_K_per_cm3": 1e+20, "valence_top_at": "near k = (0.51, 0, 0.1)", "distance_to_the_next_valence_band_eV": 0.25}, "structure": {"cell": {"a": 8.156, "c": 11.624}, "sites": [["Cs", "4d", 0, 0.5, 0.25], ["I", "2a", 0, 0, 0], ["I", "2b", 0, 0, 0.5], ["Cl", "4e", 0, 0, 0.2185], ["Cl", "8h", 0.2798, 0.2798, 0]], "relaxed_in": "r²SCAN+rVV10", "starting_structure": "a calculated one from the Alexandria database"}, "ground_state": {"method": "r²SCAN+rVV10", "program": "dft", "energy_above_hull_meV_per_atom": 94, "magnetic_order": "none"}, "notes_on_the_results": {"notes": ["The conduction band comes within 0.02 eV of its bottom at a point near k = (0.51, 0, 0.1) too.", "Holes, whose edge lies at a point near k = (0.51, 0, 0.1): 0.31 mₑ in the ab plane and 220 along c, with a harmonic mean of 0.47. Their density-of-states mass, with all bands and valleys, is 2.56 mₑ. At the edge's own wavevector, the next band lies 0.29 eV lower. Among the states within 0.1 eV of the edge, that vertical distance falls to about 0.25 eV."]}, "run_times": {"this_property": ["r²SCAN+rVV10 single point with band energies, 2 runs (10 atoms, 3×3×3 k-mesh): 5 s (bands at 18 k-points) and 5 s (bands at 2 k-points) on 4 vCPUs.", "r²SCAN+rVV10 single point with band energies, 5 runs (10 atoms, 3×3×3 k-mesh): from 7 s (bands at 108 k-points) to 14 s (bands at 262 k-points) on 16 vCPUs (Intel Xeon), summing to 58 s.", "BoltzTraP2, band interpolation and Boltzmann transport (10 atoms, 4 bands, 618 irreducible k-points): 7 s on 4 vCPUs (AMD EPYC).", "Together these used 17 vCPU-minutes."]}}